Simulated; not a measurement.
{"formula": "La3Fe2Ga3", "space_group": "C2/m", "property": "electric field gradients and quadrupole couplings", "method": {"name": "r²SCAN", "program": "dft", "known_error": "In our tests on 74 crystals, none a known magnet or with a U, 83 quadrupole couplings lay typically 10% from the measured ones, but small ones can be far off, and in four salts with nearly degenerate d orbitals Fe's Mössbauer splittings were mostly 1.6 to 3 times too large."}, "notes": ["The gradients are for atoms at rest. Vzz is the tensor's principal value of largest size. A coupling is the size of eQVzz/h, for the isotope's tabulated quadrupole moment Q (Stone, IAEA, INDC(NDS)-0833, 2021). A site's number counts its element's sites in the structure's order.", "The gradients are those of the magnetic state, whose order, uneven filling of the orbitals or slight distortion can give a site a gradient or an asymmetry that the structure's symmetry forbids. Where it makes a site's atoms differ, the largest is given. An NQR line leaves out the hyperfine field of that order, which would split it.", "The remaining notes are on the crystal's structure and ground state.", "r²SCAN puts the magnetic metals Cr, Fe and Co too low in energy beside many of their compounds, so one that has been made can seem unstable, most of all where that element is among its competing phases.", "r²SCAN can give a metal moments that are too large, or that the real one lacks, and can choose the wrong order."], "caution": "Some of these results are doubtful; see the notes after them.", "values": {"sites": {"La1": {"Vzz_1e21_V_per_m2": 8.89, "asymmetry": 0.57, "isotope": "139La", "quadrupole_coupling_size_MHz": 44.3, "highest_NQR_line_MHz": 9.17}, "La2": {"Vzz_1e21_V_per_m2": 6.21, "asymmetry": 0.08, "isotope": "139La", "quadrupole_coupling_size_MHz": 30.9, "highest_NQR_line_MHz": 6.63}, "Fe": {"Vzz_1e21_V_per_m2": 7.38, "asymmetry": 0.99}, "Ga1": {"Vzz_1e21_V_per_m2": -4.95, "asymmetry": 0.54, "Vzz_axis": "along b", "isotope": "69Ga", "quadrupole_coupling_size_MHz": 20.5, "highest_NQR_line_MHz": 10.7}, "Ga2": {"Vzz_1e21_V_per_m2": 8.05, "asymmetry": 0.61, "Vzz_axis": "at 83° to its shortest bond (to Fe)", "isotope": "69Ga", "quadrupole_coupling_size_MHz": 33.3, "highest_NQR_line_MHz": 17.6}}}, "structure": {"cell": {"a": 17.017, "b": 4.186, "c": 5.216, "beta": 97.3}, "sites": [["La", "2a", 0, 0, 0], ["La", "4i", 0.1544, 0, 0.5613], ["Fe", "4i", 0.2215, 0, 0.0692], ["Ga", "2d", 0, 0.5, 0.5], ["Ga", "4i", 0.3576, 0, 0.941]], "relaxed_in": "r²SCAN", "starting_structure": "a calculated one from the Alexandria database"}, "ground_state": {"method": "r²SCAN", "program": "dft", "energy_above_hull_meV_per_atom": 170, "magnetic_order": "ferromagnetic"}, "notes_on_the_results": {"notes": ["By Löwdin's projections, Ga1's p orbital along the axis of Vzz holds 0.78 electrons, and the two across it 0.66 each on average; Ga2's p orbital along the axis of Vzz holds 0.75 electrons, and the two across it 0.86 each on average. These counts move charge from anions to cations, so they compare only between sites with like neighbours, and to about 0.03 electron. In our tests an imbalance of under 0.2 electron followed the gradient poorly.", "At La1, La2 and Fe, a coarser mesh of k-points may change the gradient by up to a quarter, or by 0.04 × 10²¹ V/m² where it is small.", "Where the asymmetry is near 1, Vzz's sign and axis say little."]}, "run_times": {"this_property": ["r²SCAN single point with electric field gradients, 2 runs (8 atoms, spin-polarised): 80 s (2,304 k-points) and 96 s (1,080 k-points) on 16 vCPUs.", "r²SCAN single point (8 atoms, 576 k-points, spin-polarised): 67 s on 16 vCPUs (Intel Xeon).", "Together these used 65 vCPU-minutes."]}}